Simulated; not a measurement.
{"formula": "Ba3MgNb2O9", "space_group": "P-3m1", "property": "point defect", "of": {"defect": "O vacancy", "site": ["O", "6i", 0.1718, 0.8282, 0.6745]}, "method": {"name": "DD-RSH-CAM supercell at one k-point, with the atoms held where r²SCAN left them after a search in PBEsol, and corrected for its size", "program": "VASP 6.6.1, with our DFT code for the band gap and the permittivities, and pydefect 0.10.1 for the correction", "known_error": "Seven anion vacancies' levels were 0.2 eV from measured ones on average."}, "notes": ["VASP then ran DD-RSH-CAM on four of the defect's structures and on the perfect cell, with the atoms held. Those are the states that were stable in r²SCAN or might become so, and the hybrid hasn't tested any other charge. The valence-band top is the perfect cell's highest level, moved by r²SCAN's step from its k-point to the true top, and the gap of 5.4 eV is DD-RSH-CAM's by our DFT code. DD-RSH-CAM's share of exact exchange falls from 100% at short range to 22% at long range, which is the inverse of the crystal's electronic permittivity, and is half way between at 0.3 Å. Where a band edge is made of d levels whose shell isn't full, DD-RSH-CAM's gap can be far too wide: by 1 to 3 eV in the monoxides from MnO to NiO (Liu et al., 2020, J. Phys.: Condens. Matter 32, 015502). In our tests it is 0.7 eV too wide in TiO₂, whose shell is empty, and in LiCoO₂, whose cobalt has no moment, it is 6.5 eV where HSE06 gives 4.2.", "The remaining notes are on the crystal's structure and ground state.", "In a wide-gap oxide of Ti, V, Nb, Ta, Mo or W, the gap in r²SCAN is typically 0 to 15% below the measured edge of absorption, by our tests."], "caution": "Some of these results are doubtful; see the notes after them.", "structure": {"cell": {"a": 5.785, "c": 7.1}, "sites": [["Ba", "1a", 0, 0, 0], ["Ba", "2d", "1/3", "2/3", 0.3331], ["Mg", "1b", 0, 0, 0.5], ["Nb", "2d", "1/3", "2/3", 0.8212], ["O", "3e", 0.5, 0, 0], ["O", "6i", 0.1718, 0.8282, 0.6745]], "relaxed_in": "r²SCAN", "starting_structure": "a measured one from the Crystallography Open Database"}, "values": {"host_band_gap_eV": 5.38, "stable_charges": [2, 1, 0], "further_charges_may_be_stable": true, "transition_levels": [{"charges": "+2/+1", "above_valence_band_eV": 4.26, "below_conduction_band_eV": 1.12}, {"charges": "+1/0", "above_valence_band_eV": 4.73, "below_conduction_band_eV": 0.65}]}, "ground_state": {"method": "r²SCAN", "program": "our DFT code", "energy_above_hull_meV_per_atom": 0, "magnetic_order": "none"}, "notes_on_the_results": {"notes": ["Charges from +2 to 0 were calculated, in a supercell of 90 atoms whose images lie 10.0 Å apart. There, at one mean-value k-point, away from Γ, VASP relaxed eight defect structures with PBEsol, and then, with r²SCAN, the best at each charge that the defect held. A relaxation stops, often at its first step in the second functional, once it is predicted to gain under 4 meV more in the first or 8 meV in the second, and that gain is counted. One that runs out of steps may have up to 50 meV left. The size correction (after Kumagai and Oba) uses a static permittivity of 27 to 45 by axis. Of two sites it is on the one that is lowest at a charge of +2, by 0.36 eV in PBEsol. Its other charges were started only there, and on another site its levels may differ.", "As the Fermi level rises through the gap, the defect's charge goes from +2 to +1, then 0. (+2/+1) lies 4.26 eV above the valence-band top and 1.12 eV below the conduction-band bottom. (+1/0) lies 4.73 eV above the valence-band top and 0.65 eV below the conduction-band bottom. No negative state was found to be stable in the gap.", "Counting from the valence-band top, the study from r²SCAN's energies, in HSE06's gap of 4.3 eV, has (+2/+1) at 3.51 eV; (+1/0) at 3.94 eV. That puts (+2/+1) 0.76 eV and (+1/0) 0.33 eV below HSE06's conduction-band bottom.", "At a charge of +2, its nearest Nb (at first 1.92 Å away) moves about 0.25 Å outwards, and its nearest Mg (at first 2.12 Å away) moves about 0.2 Å outwards. At a charge of +1, with one unpaired electron and 63% of the atoms' spin on one Nb, its nearest Nb (at first 1.92 Å away) moves about 0.15 Å outwards, and its nearest Mg (at first 2.12 Å away) moves about 0.15 Å outwards. At a charge of 0, its nearest Nb (at first 1.92 Å away) moves about 0.1 Å outwards, and its nearest Mg (at first 2.12 Å away) moves about 0.1 Å outwards.", "At a charge of +2, DD-RSH-CAM leaves a force of 0.8 eV/Å, net of any in the perfect cell, on an atom, so that state might gain up to some tenths of an eV by relaxing.", "No run was made at a negative charge, since the search stops where PBEsol shows no level of the defect's own for more electrons, so such a state isn't ruled out."]}, "run_times": {"this_property": ["Our DFT code, r²SCAN DFPT permittivity and Born charges with their ground state (15 atoms, 4×4×4 k-mesh, further k-points of its own for the field's response): 16 s on 16 vCPUs (AMD EPYC).", "Our DFT code, RPA@r²SCAN dielectric matrix at one q-point with its ground state (15 atoms, 9 k-points, 859 empty bands, 150 eV screening cutoff): 18 s on 16 vCPUs (AMD EPYC).", "Our DFT code, DD-RSH-CAM single point (15 atoms, 36 k-points): 30 s on 16 vCPUs (AMD EPYC).", "Our DFT code, DD-RSH-CAM's screened stand-in single point with band energies (15 atoms, 36 k-points, bands at 2 k-points): 38 s on 16 vCPUs (AMD EPYC).", "Our DFT code, r²SCAN single point (15 atoms, 4×4×4 k-mesh): 8 s on 4 vCPUs (AMD EPYC).", "Our DFT code, HSE06 single point with band energies (15 atoms, 36 k-points, bands at 2 k-points): 39 s on 16 vCPUs (AMD EPYC).", "Our DFT code, r²SCAN single point with band energies (15 atoms, 100 k-points, bands at 4 k-points): 9 s on 4 vCPUs (AMD EPYC).", "Our DFT code, r²SCAN DFPT Γ-point phonons, permittivity and Born charges with their ground state (15 atoms, 4×4×4 k-mesh, further k-points of its own for the field's response): 44 s on 16 vCPUs (Intel Xeon).", "pydefect, finite-size charge corrections, 13 runs: 2 to 4 s each on 4 vCPUs, summing to 34 s.", "Its runs, timed or not, include those on the perfect crystal, and the semilocal search for the defect's structures."]}}